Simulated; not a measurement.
{"material": "P4₂/mnm Ti₂N(210) on P2₁/c Co₂Al₉(101)", "family": "joints between two conductors", "design": {"substrate": "Co2Al9", "film": "Ti2N", "fit": 1}, "method": "One abrupt interface between two stoichiometric slabs in vacuum, at 0 K, with the film strained to the substrate. Indices are on the axes of each space group's standard setting. Each crystal was relaxed beforehand in r²SCAN+rVV10 in VASP. The learned potential PET-MAD ranked its faces and endings, and with D3 chose the arrangement, and but for magnetic metals and some other magnets set the film's thinning and inner displacements and each slab's far face, which DFT holds as they are. r²SCAN+rVV10 in our DFT code (PAW, 480 eV, dipole correction) relaxed up to 6 Å on each side of the interface, and the same atoms of each slab alone, for up to three pairs of endings. The values are those of the pair with the highest work of separation less the cost of its two cuts, which is the potential's less what the bare slabs gain in DFT. That pair's bare substrate is then looked up in a table, made once beforehand, of the slabs that this library's calculations relaxed for the same cut of that face. The lowest in the same cell and on the same k-mesh is taken, unless one on another mesh, or in a smaller cell that tiles this one, is clearly lower. Any with more paired anions is passed over. The table's slab is run as it stands, in this cell and on this k-mesh, and here it's 0.27 J/m² lower than the search's own. So the work of separation, the substrate's bare levels and the contact potential are that slab's. The bare film is the search's own, and may not be its lowest.", "check_against_measurements": {"summary": "The works were compared with published values for 30 pairs. The 6 pairs of solid elements, whose values rest on estimated surface energies, were 0.27 J/m² off (root mean square), but the 24 of a metal on a carbide, nitride or boride, mostly measured as liquid drops and then raised by 28% (the median by which the solid metals' calculated surface energies exceed their liquids' measured surface tensions), were 1.3 J/m² too high on average, and their differences hardly beat predicting none (1.15 against 1.26 J/m²). The work functions of 41 faces, nearly all of elements, were 0.31 eV off, and 0.11 eV too low on average. Works between other compounds, and the distance, are unchecked. About a fifth of the library was added after this comparison: most of its magnets, ordered alloys and semimetals, every crystal of over 24 atoms, and those with Pr, Nd or a noble gas.", "properties": {"work of separation": {"bar": "missed, with an error in a change of 1.18 J/m², against a bar of 0.45 and 1.44 for predicting no change", "least_change_taken_as_resolved": "1.45 J/m²"}, "contact potential": {"bar": "missed, with an error in a change of 0.41 eV, against a bar of 0.30 and 0.82 for predicting no change", "least_change_taken_as_resolved": "0.45 eV"}}}, "warnings": ["Nothing tests how far the two crystals would react in time, or whether this interface could be grown. Other faces, endings or oxygen contents can give very different values."], "caution": "Some of these results are doubtful; see the notes after them.", "substrate": {"formula": "Co2Al9", "space_group": "P2_1/c", "lattice_lengths_A": [6.127, 6.216, 8.448], "face": "(101)", "cells_in_the_ending": 1, "outer_planes_before_relaxing": "Co, Al at 0.5 Å, CoAl at 1.0 Å, Al₂ at 1.3 Å", "on_the_relaxed_bare_face": "each element's outermost atom lies at a depth of 0.0 Å for Al and 0.5 Å for Co", "bare_work_function_eV": 4.3}, "film": {"formula": "Ti2N", "space_group": "P4_2/mnm", "lattice_lengths_A": [4.933, 4.933, 3.024], "face": "(210)", "cells_in_the_ending": 1, "outer_planes_before_relaxing": "Ti₂, TiN at 0.6 Å, Ti at 0.9 Å, N at 1.6 Å", "on_the_relaxed_bare_face": "each element's outermost atom lies at a depth of 0.0 Å for Ti and 0.1 Å for N", "note": "The lattice lengths are the unstrained crystal's, and the bare levels the strained film's.", "bare_work_function_eV": 4.02}, "fit": "2 cells of Ti₂N(210) on 1 of Co₂Al₉(101), with [001] along [010], in 67.6 Å² and 127 atoms; the film is strained by +2.8% and −1.4% in the plane and −0.3% along its normal", "values": {"work_of_separation_J_per_m2": 3.49, "shortest_distance_across_A": 1.98, "contact_potential_eV": -0.27}, "standard_errors": {"work_of_separation_J_per_m2": 0.02, "shortest_distance_across_A": 0.03, "contact_potential_eV": 0.05}, "definitions": {"work_of_separation_J_per_m2": "The energy to part the interface into two relaxed slabs, with the film still strained.", "shortest_distance_across_A": "The shortest distance between an atom of the substrate and one of the film.", "contact_potential_eV": "The film's work function less the substrate's, on the bare faces that join.", "standard_errors": "Rough allowances for tied endings or joined cells, a field in a slab, charge in r²SCAN's bands or a semimetal's gap on the k-mesh. They aren't statistical, and leave out the method's own error."}, "search": ["the learned potential PET-MAD, with D3's dispersion, relaxed 96 placings of 6 pairs of endings, and has a work of separation of 4.09 J/m² for this one, against its own bare slabs", "Co₂Al₉ ends, before relaxing and in one cell of its face, in Co, Al at 0.5 Å, CoAl at 1.0 Å, Al₂ at 1.3 Å", "Ti₂N ends, before relaxing and in one cell of its face, in Ti₂, TiN at 0.6 Å, Ti at 0.9 Å, N at 1.6 Å"], "other_endings": ["with Co₂Al₉ ending in CoAl, Al₂ at 0.4 Å, Al₂ at 0.7 Å, Al₂ at 1.1 Å, the search's own cells rank 0.08 J/m² behind in the same DFT, and that pair was taken no further", "with Co₂Al₉ ending in Al, CoAl at 0.5 Å, Al₂ at 0.8 Å, Al₂ at 1.2 Å, the search's own cells rank 0.18 J/m² behind in the same DFT, and that pair was taken no further", "another pair of endings ties with the first, in this ranking or in the potential's alone, so its values could have come first"], "bonding": "shortest distance across 1.98 Å (N–Co, the film's atom first); contacts within 1.17 times their covalent radii and 0.7 Å of both atoms' shortest: N–Co 1.5 per nm² at 1.98 Å, N–Al 1.5 per nm² at 2.02 Å, Ti–Co 10.4 per nm² at 2.29–2.96 Å, Ti–Al 22.2 per nm² at 2.63–3.27 Å", "structure": {"cell_A": [[6.216, 0.0, 0.0], [0.0, 10.874, 0.0], [0.0, 0.0, 38.4]], "symbols": "Al Al Al Al Al Al Al Al Co Al Co Al Al Al Al Al Al Al Al Co Al Co Al Al Al Al Al Al Al Al Co Al Co Al Al Al Al Al Al Al Al Co Al Co Al Al Al Al Al Al Al Al Co Al Co N Ti Ti N Ti Ti N Ti Ti N Ti Ti N Ti Ti N Ti Ti N Ti Ti N Ti Ti N Ti Ti N Ti Ti N Ti Ti N Ti Ti N Ti Ti N Ti Ti N Ti Ti N Ti Ti N Ti Ti N Ti Ti N Ti Ti N Ti Ti N Ti Ti N Ti Ti N Ti Ti N Ti Ti", "substrate_atoms": 55, "positions_from_the_learned_potential_A": [[4.85, 1.32, 7.12], [6.15, 9.79, 7.42], [4.0, 4.66, 7.55], [2.47, 2.51, 7.73], [5.48, 7.22, 7.81], [1.45, 5.44, 8.12], [2.73, 10.71, 8.03], [2.0, 8.11, 8.26], [0.67, 0.98, 8.35], [6.19, 3.16, 8.66], [5.52, 5.3, 9.25], [4.32, 9.02, 9.44], [3.41, 6.37, 9.76], [4.93, 0.93, 9.79], [0.71, 9.98, 10.04], [3.83, 3.61, 10.1], [1.74, 1.84, 10.37], [0.27, 7.28, 10.42], [1.18, 4.6, 10.71], [2.4, 8.32, 10.76], [3.1, 10.5, 11.28], [3.83, 1.8, 11.72], [5.03, 5.45, 11.76], [5.98, 2.81, 12.09], [4.42, 8.25, 12.1], [2.4, 6.46, 12.37], [5.51, 0.15, 12.45], [1.31, 9.22, 12.73], [2.88, 3.78, 12.77], [1.91, 1.18, 13.09], [0.73, 4.78, 13.11], [0.01, 6.98, 13.59], [5.5, 9.17, 14.02], [4.28, 1.99, 14.14], [3.36, 10.21, 14.4], [4.93, 4.75, 14.49], [0.72, 2.98, 14.83], [3.82, 7.53, 14.79], [1.87, 5.7, 14.98], [0.21, 0.31, 14.96], [1.31, 8.52, 15.4], [2.35, 1.28, 15.63], [3.14, 3.52, 16.02], [3.83, 5.71, 16.42], [5.17, 9.31, 16.4], [5.9, 6.71, 16.62], [4.48, 1.33, 16.73], [2.79, 10.26, 17.15], [5.57, 4.08, 17.14], [1.68, 2.42, 17.87], [3.24, 7.69, 17.68], [1.77, 5.39, 17.6], [0.81, 8.5, 17.77], [0.44, 0.2, 17.6], [5.41, 2.17, 18.67], [2.09, 4.64, 31.28], [2.09, 6.49, 30.84], [0.53, 0.78, 30.79], [0.53, 7.78, 30.73], [0.54, 3.77, 30.59], [2.09, 9.16, 30.24], [2.08, 0.26, 29.61], [2.09, 2.14, 28.75], [0.53, 7.37, 28.64], [0.53, 3.56, 28.52], [0.53, 10.63, 28.25], [2.09, 4.93, 28.13], [2.09, 6.84, 27.34], [2.09, 8.77, 26.65], [0.53, 3.01, 26.51], [0.54, 10.12, 26.28], [0.53, 6.42, 26.03], [2.09, 0.57, 25.83], [2.09, 2.51, 25.18], [2.09, 4.45, 24.53], [0.53, 9.54, 24.3], [0.53, 5.8, 24.08], [0.53, 2.04, 23.9], [2.09, 7.14, 23.69], [2.09, 9.06, 22.98], [2.12, 0.13, 22.25], [0.5, 5.33, 22.07], [0.53, 1.52, 22.0], [0.51, 8.57, 21.68], [2.11, 2.92, 21.64], [2.13, 4.79, 20.77], [2.03, 6.74, 20.01], [0.61, 1.08, 20.08], [0.47, 8.19, 19.68], [0.55, 4.16, 19.6], [2.06, 9.52, 19.57], [5.2, 4.64, 31.28], [5.2, 6.49, 30.84], [3.64, 0.78, 30.79], [3.64, 7.78, 30.73], [3.65, 3.77, 30.59], [5.19, 9.16, 30.24], [5.19, 0.26, 29.61], [5.2, 2.14, 28.75], [3.64, 7.37, 28.64], [3.64, 3.56, 28.52], [3.64, 10.63, 28.25], [5.2, 4.93, 28.13], [5.2, 6.84, 27.34], [5.2, 8.77, 26.65], [3.64, 3.01, 26.51], [3.64, 10.12, 26.28], [3.64, 6.42, 26.03], [5.2, 0.57, 25.83], [5.19, 2.51, 25.18], [5.2, 4.45, 24.53], [3.64, 9.55, 24.29], [3.64, 5.79, 24.07], [3.64, 2.04, 23.87], [5.19, 7.15, 23.73], [5.19, 9.07, 22.98], [5.17, 0.12, 22.24], [3.67, 5.33, 22.04], [3.65, 1.51, 21.87], [3.65, 8.51, 21.68], [5.19, 2.9, 21.55], [5.17, 4.83, 20.68], [5.25, 6.73, 19.74], [3.58, 1.16, 19.83], [3.64, 8.11, 19.62], [3.64, 4.18, 19.34], [5.1, 9.54, 19.27]], "relaxed_positions_A": [[4.85, 1.32, 7.12], [6.15, 9.79, 7.42], [4.0, 4.66, 7.55], [2.47, 2.51, 7.73], [5.48, 7.22, 7.81], [1.45, 5.44, 8.12], [2.73, 10.71, 8.03], [2.0, 8.11, 8.26], [0.67, 0.98, 8.35], [6.19, 3.16, 8.66], [5.52, 5.3, 9.25], [4.32, 9.02, 9.44], [3.41, 6.37, 9.76], [4.93, 0.93, 9.79], [0.71, 9.98, 10.04], [3.83, 3.61, 10.1], [1.74, 1.84, 10.37], [0.27, 7.28, 10.42], [1.18, 4.6, 10.71], [2.4, 8.32, 10.76], [3.1, 10.5, 11.28], [3.83, 1.8, 11.72], [5.03, 5.45, 11.76], [5.98, 2.81, 12.09], [4.42, 8.25, 12.1], [2.4, 6.46, 12.37], [5.51, 0.15, 12.45], [1.31, 9.22, 12.73], [2.88, 3.78, 12.77], [1.93, 1.18, 13.1], [0.73, 4.8, 13.1], [0.01, 6.97, 13.61], [5.51, 9.15, 14.03], [4.29, 1.98, 14.18], [3.37, 10.21, 14.42], [4.91, 4.75, 14.49], [0.71, 2.98, 14.82], [3.83, 7.53, 14.85], [1.86, 5.69, 15.02], [0.22, 0.3, 14.98], [1.28, 8.45, 15.42], [2.35, 1.28, 15.63], [3.11, 3.51, 16.04], [3.86, 5.69, 16.44], [5.2, 9.31, 16.45], [5.94, 6.67, 16.82], [4.36, 1.29, 16.93], [2.71, 10.14, 17.07], [5.59, 4.02, 17.14], [1.86, 2.38, 18.1], [3.29, 7.64, 17.76], [1.86, 5.36, 17.66], [0.86, 8.57, 17.8], [0.45, 0.29, 17.61], [5.45, 2.2, 18.74], [2.12, 4.77, 31.37], [2.11, 6.63, 30.93], [0.56, 0.92, 30.88], [0.56, 7.91, 30.82], [0.56, 3.9, 30.68], [2.11, 9.3, 30.33], [2.11, 0.4, 29.7], [2.11, 2.28, 28.84], [0.56, 7.51, 28.73], [0.56, 3.7, 28.61], [0.56, 10.77, 28.34], [2.11, 5.07, 28.22], [2.11, 6.98, 27.43], [2.11, 8.91, 26.74], [0.56, 3.15, 26.6], [0.56, 10.26, 26.37], [0.56, 6.56, 26.12], [2.11, 0.71, 25.92], [2.11, 2.65, 25.27], [2.11, 4.59, 24.62], [0.56, 9.63, 24.4], [0.56, 5.91, 24.15], [0.56, 2.19, 23.97], [2.12, 7.24, 23.74], [2.11, 9.17, 23.06], [2.14, 0.24, 22.39], [0.54, 5.35, 22.16], [0.56, 1.59, 22.08], [0.55, 8.7, 21.73], [2.13, 2.96, 21.64], [2.14, 4.85, 20.84], [2.02, 6.81, 20.11], [0.61, 1.07, 20.17], [0.5, 8.25, 19.71], [0.55, 4.23, 19.64], [2.12, 9.57, 19.6], [5.22, 4.77, 31.37], [5.22, 6.63, 30.93], [3.66, 0.92, 30.88], [3.66, 7.91, 30.82], [3.67, 3.9, 30.68], [5.22, 9.3, 30.33], [5.22, 0.4, 29.7], [5.22, 2.28, 28.84], [3.66, 7.51, 28.73], [3.67, 3.7, 28.61], [3.66, 10.77, 28.34], [5.22, 5.07, 28.22], [5.22, 6.98, 27.43], [5.22, 8.91, 26.74], [3.66, 3.15, 26.6], [3.67, 10.26, 26.37], [3.67, 6.56, 26.12], [5.22, 0.71, 25.92], [5.22, 2.65, 25.27], [5.22, 4.59, 24.62], [3.66, 9.63, 24.4], [3.66, 5.9, 24.15], [3.67, 2.19, 23.95], [5.21, 7.25, 23.74], [5.21, 9.17, 23.06], [5.2, 0.24, 22.38], [3.68, 5.35, 22.13], [3.67, 1.58, 22.0], [3.66, 8.67, 21.73], [5.22, 2.94, 21.6], [5.19, 4.89, 20.77], [5.26, 6.83, 20.02], [3.66, 1.11, 20.01], [3.67, 8.15, 19.67], [3.68, 4.23, 19.45], [5.14, 9.57, 19.33]], "largest_force_eV_per_A": 0.059}, "notes_on_the_results": {"warnings": ["Alone, the slab of Co₂Al₉ has rearranged, moving an atom of Co by 2.2 Å. Its bare levels are that slab's, and the work is measured against it.", "The method joins the film to the table's slab again only where under 0.5 J/m² of work is left, so this joined cell is the search's own, and may not be the lowest. A lower one would have a higher work, and could have another line-up and dipole.", "The comparison with measurements had each search's own bare slabs and joined cell, so it doesn't test a work that is found this way."]}, "run_times": ["structure search with the learned potential PET-MAD and D3 (127 atoms): 391 s on 16 vCPUs (AMD EPYC).", "r²SCAN+rVV10 relaxation of a slab in our DFT code, 7 runs (55 to 127 atoms): 64 to 325 s each on 16 vCPUs (AMD EPYC, Intel Xeon).", "r²SCAN+rVV10 single point of a slab in our DFT code, 7 runs (55 to 127 atoms): 43 to 365 s each on 16 vCPUs (Intel Xeon).", "r²SCAN+rVV10 single point of the table's slab in our DFT code (55 atoms): 73 s on 16 vCPUs (Intel Xeon)."]}